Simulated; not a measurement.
{"formula": "La2CuAu3Al4", "space_group": "P-4m2", "property": "Mössbauer parameters", "of": {"nucleus": "197Au"}, "method": {"name": "r²SCAN", "program": "dft", "known_error": "Those of linear gold(I) were 11 to 38% too small, and those of square-planar gold(III) up to 1.9 mm/s off, most of all where the measured one is near zero."}, "notes": ["Spin–orbit coupling is left out, which can move the gradients at and beside Au. In our tests it moved some heavy elements' by next to nothing, and Bi's in Bi₂Se₃ by over half.", "The line was fitted to shifts from −1.47 to +2.45 mm/s, so one outside that range may be further off."], "structure": {"cell": {"a": 4.408, "c": 10.468}, "sites": [["La", "2g", 0, 0.5, 0.2453], ["Cu", "1a", 0, 0, 0], ["Au", "1b", 0.5, 0.5, 0], ["Au", "2g", 0, 0.5, 0.632], ["Al", "1c", 0.5, 0.5, 0.5], ["Al", "1d", 0, 0, 0.5], ["Al", "2g", 0, 0.5, 0.8768]], "relaxed_in": "r²SCAN", "starting_structure": "a calculated one from the Alexandria database"}, "values": {"sites": {"Au1": {"isomer_shift_mm_per_s": null, "quadrupole_splitting_mm_per_s": -0.87, "Vzz_1e21_V_per_m2": -8.16, "asymmetry": 0, "Vzz_axis": "along c"}, "Au2": {"isomer_shift_mm_per_s": null, "quadrupole_splitting_mm_per_s": 0.66, "Vzz_1e21_V_per_m2": 6.16, "asymmetry": 0.22, "Vzz_axis": "along c (towards a neighbouring Al)"}}}, "ground_state": {"method": "r²SCAN", "program": "dft", "energy_above_hull_meV_per_atom": 3, "magnetic_order": "none"}, "notes_on_the_results": {"notes": ["The parameters are for atoms at rest. Velocities are for the γ ray of 77.3 keV. The splitting has the sign of eQVzz, for the ground level's tabulated quadrupole moment Q of +547 mb (Stone, IAEA, INDC(NDS)-0833, 2021). A site's number counts its element's sites in the structure's order.", "At Au1 the isomer shift comes out as +4.74 mm/s.", "At Au2 the isomer shift comes out as +5.44 mm/s.", "By Löwdin's projections in the DFT code, Au1's d orbitals hold 9.56 electrons, and dxy + dx²−y² − (dxz + dyz)/2 − dz² is +0.01, with z along the axis of Vzz; Au2's d orbitals hold 9.52 electrons, and dxy + dx²−y² − (dxz + dyz)/2 − dz² is −0.01, with z along the axis of Vzz. These counts move charge from anions to cations, so they compare only between sites with like neighbours, and to about 0.03 electron. A positive imbalance makes Vzz more positive, but uneven p orbitals, which aren't counted, often outweigh it.", "The isomer shift is against a source in Pt, from the density at the nucleus by a straight line that is fitted to the measured shifts of 12 sites. It misses those by nearly a fifth of their range, so the shift isn't given as a value."]}, "run_times": {"this_property": ["r²SCAN single point with electric field gradients (10 atoms, 1,960 k-points): 2.0 min on 4 vCPUs (Intel Xeon).", "r²SCAN single point with electric field gradients on a coarser k-mesh as a check (10 atoms, 968 k-points): 57 s on 4 vCPUs (Intel Xeon).", "r²SCAN single point (10 atoms, 432 k-points): 40 s on 4 vCPUs (AMD EPYC).", "Together these used 15 vCPU-minutes."]}}